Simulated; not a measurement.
{"formula": "La3GaGe", "space_group": "Pmmn", "property": "electric field gradients and quadrupole couplings", "method": {"name": "r²SCAN", "program": "dft", "known_error": "In our tests on 74 crystals, 83 quadrupole couplings of various elements lay typically 10% from the measured ones, and within 25% four times in five, though small ones can be far off."}, "notes": ["The gradients are for atoms at rest. Vzz is the tensor's principal value of largest size. A coupling is the size of eQVzz/h, for the isotope's tabulated quadrupole moment Q (Stone, IAEA, INDC(NDS)-0833, 2021). A site's number counts its element's sites in the structure's order."], "caution": "Some of these results are doubtful; see the notes after them.", "structure": {"origin_choice": 2, "cell": {"a": 4.697, "b": 9.123, "c": 6.844}, "sites": [["La", "2a", 0.25, 0.25, 0.2411], ["La", "4e", 0.25, 0.0488, 0.743], ["Ga", "2b", 0.25, 0.75, 0.0649], ["Ge", "2b", 0.25, 0.75, 0.4511]], "relaxed_in": "r²SCAN", "starting_structure": "a calculated one from the Alexandria database"}, "values": {"sites": {"La1": {"Vzz_1e21_V_per_m2": 33.3, "asymmetry": 0.29, "isotope": "139La", "quadrupole_coupling_size_MHz": 166, "highest_NQR_line_MHz": 35.3}, "La2": {"Vzz_1e21_V_per_m2": -6.33, "asymmetry": 0.03, "isotope": "139La", "quadrupole_coupling_size_MHz": 31.5, "highest_NQR_line_MHz": 6.76}, "Ga": {"Vzz_1e21_V_per_m2": -5.89, "asymmetry": 0.1, "Vzz_axis": "along a", "isotope": "69Ga", "quadrupole_coupling_size_MHz": 24.3, "highest_NQR_line_MHz": 12.2}, "Ge": {"Vzz_1e21_V_per_m2": -5.88, "asymmetry": 0.44, "isotope": "73Ge", "quadrupole_coupling_size_MHz": 27.9, "highest_NQR_line_MHz": 4.57}}}, "ground_state": {"method": "r²SCAN", "program": "dft", "energy_above_hull_meV_per_atom": 77, "magnetic_order": "none"}, "notes_on_the_results": {"notes": ["By Löwdin's projections, Ga's p orbital along the axis of Vzz holds 0.86 electrons, and the two across it 0.76 each on average. These counts move charge from anions to cations, so they compare only between sites with like neighbours, and to about 0.03 electron. In our tests an imbalance of under 0.2 electron followed the gradient poorly.", "At La1, La2 and Ge, a coarser mesh of k-points may change the gradient by up to a quarter, or by 0.04 × 10²¹ V/m² where it is small."]}, "run_times": {"this_property": ["r²SCAN single point with electric field gradients, 2 runs (10 atoms): 14 s (630 k-points) and 32 s (1,386 k-points) on 16 vCPUs (AMD EPYC).", "r²SCAN single point (10 atoms, 320 k-points): 53 s on 4 vCPUs (AMD EPYC).", "Together these used 16 vCPU-minutes."]}}